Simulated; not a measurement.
{"step": "CHOH* → CH* + OH*", "face": "Ti₅Si₃(0001)", "about": "Part of a network of reactions for the thermal atomic layer deposition of Ti5Si3 on itself. The slab was cut from the crystal at rev-vdW-DF2's lattice (a = 7.444, c = 5.105 Å), and is 7.7 Å thick, with its lowest 53% of atoms held and Si and Ti outermost. In rev-vdW-DF2 it had the lowest surface energy of 13 endings of 3 low-index faces that aren't polar, each in its smallest cell, at chemical potentials midway between those of the film's equilibria with its two neighbouring solids. It's a magnet in rev-vdW-DF2, with up to 0.3 μB on an atom, and the learned potentials that proposed its structures take no spin. In rev-vdW-DF2's tests of this slab with Cl, CO and an adatom, a finer k-mesh than the energies' moved an energy of adsorption by up to 0.005 eV (0.2%), and more held layers by 0.08 eV (3.8%), where the percentages are of those energies' mean size. The moments lie in the slab's held underside, and the calculated crystal has none. They vary by a few μB a cell with the method and the k-mesh, at little cost in energy. r²SCAN+rVV10 would make the clean slab a stronger magnet, and 10 meV an atom lower than without spin, but that state isn't used.", "method": "Plane-wave PAW DFT in our DFT code. rev-vdW-DF2 made the structures and vibrations, from starts that learned potentials proposed, and r²SCAN+rVV10, optB88-vdW and RPBE are single points on those structures. optB88-vdW is close kin to rev-vdW-DF2, so their agreement shows little, and RPBE has no dispersion, so it binds large fragments too weakly. A star marks what is adsorbed. Each fragment is alone in its cell on a clean face, where a film that grows is crowded and rough. Energies are electronic, with no zero-point energy unless they say so. The slab is Ti54Si36, with its lowest 48 atoms held, in a cell of 1.44 nm² by 22.5 Å, with a dipole correction. Its k-mesh is 2×2 shifted for structures and 3×3 shifted for energies, which are extrapolated from a Gaussian smearing of 0.2 eV. Each energy had a search for lower electronic states. rev-vdW-DF2's also tested for a magnet, and the other methods have spin only where it found one. Wavenumbers are with the slab held still, so by the reduced mass the stretch of a bond to one of its atoms is too low, by up to about half where that atom is much the lighter. Reactants and products are each at their lowest found, and apart, from runs that aren't among those timed here. Atoms count as bonded within 1.22 times the sum of their covalent radii plus 0.1 Å, and hollows of different stacking aren't told apart.", "search": "The learned potential PET-MAD began 18 scans and 40 guesses with the bonds half made, and refined the lowest, which it also tried at 24 other places. Another learned potential climbed from 32 copies of the lowest tops. DFT tried 1 of the lowest paths, and a lower one may exist. Moves between sites and conformers are taken to be faster than the step. One calculator jumped between all these structures, which is the likely cause of any warning on its trajectory's energy.", "known_errors": ["Against 15 barriers of small molecules on Ru, Rh, Ir and NiAl, derived from measurements (three are those of functionals that match molecular beams, one of them RPBE), the mean absolute error was 0.41 eV (46% of the mean size) in rev-vdW-DF2, 0.50 (55%) in r²SCAN+rVV10, 0.35 (39%) in optB88-vdW and 0.16 (18%) in RPBE. On average rev-vdW-DF2 put the 7 from the gas 0.56 eV (77%) too low, the 5 splittings on the surface 0.29 eV (31%) too low and the 3 recombinations 0.28 eV (22%) too high. In rev-vdW-DF2, 29 differences between them of over 0.2 eV (0.87 on average) were 58% off, and 86% had the right sign. So rev-vdW-DF2 missed our pass mark (0.2 eV and 25%, with differences under 50% off and 85% right in sign). RPBE met it. Trends between faces are barely tested. No measured case had a halogen, a precursor or a large ligand, or was on Mo or a silicide.", "A random 162 steps were searched again on PET-MAD alone, about three times as hard and from another seed. In rev-vdW-DF2 its top was over 0.1 eV lower (about 14% of a typical barrier) in 24, and that much higher in 11. Only 10 of the lower ones were converged saddles that lead to the products, and those were at most 0.5 eV lower.", "As a test of the program alone, VASP made r²SCAN+rVV10 single points on the same structures for 1099 steps of smaller fragments without spin. Its barriers differed from our DFT code's by a mean 0.004 eV (0.6% of their mean size), and by at most 0.03."], "outcome": "The top is a saddle that was converged on DFT's forces, with a negative curvature along its mode. DFT relaxations from its two sides gave the structures before and after it. Those could stop at 0.05 eV/Å, so either may be a shelf and no true minimum.", "top_above_the_reactants_eV": {"rev-vdW-DF2": 0.13, "r²SCAN+rVV10": 0.13, "optB88-vdW": 0.09, "RPBE": 0.11, "range": "0.04 eV, 35% of their mean size (0.04 eV without RPBE)"}, "reaction_energy_eV": {"rev-vdW-DF2": -2.4, "r²SCAN+rVV10": -2.54, "optB88-vdW": -2.43, "RPBE": -2.2, "range": "0.34 eV, 14% of their mean size (0.14 eV without RPBE)", "signs": "agree"}, "rates": {"about": "By transition-state theory, at kT/h over the highest in free energy of the top and the two sides, with no tunnelling, diffusion or count of equivalent paths. Where two fragments meet, a constant is per site, and is to be multiplied by both coverages. The adsorbate's atoms vibrate harmonically on a rigid slab, with imaginary modes and those under 50 cm⁻¹ raised to that, which understates the entropy of what is loosely bound.", "°C": [200, 300, 400], "forward": {"rev-vdW-DF2_zero_point_change_to_the_top_eV": -0.06, "rev-vdW-DF2_prefactor_over_the_top_at_300_°C_per_s": "1.0e+13", "log10_rate_constant_per_s": {"rev-vdW-DF2": [12.3, 12.4, 12.6], "r²SCAN+rVV10": [12.2, 12.4, 12.5], "optB88-vdW": [12.6, 12.7, 12.8], "RPBE": [12.5, 12.6, 12.7], "range": [0.4, 0.3, 0.3], "range_without_RPBE": [0.4, 0.3, 0.3]}}, "backward": {"rev-vdW-DF2_zero_point_change_to_the_top_eV": 0.01, "rev-vdW-DF2_prefactor_over_the_top_at_300_°C_per_s": "6.1e+12", "log10_rate_constant_per_s": {"rev-vdW-DF2": [-14.2, -9.5, -6.2], "r²SCAN+rVV10": [-15.7, -10.8, -7.3], "optB88-vdW": [-14.3, -9.5, -6.2], "RPBE": [-11.9, -7.6, -4.5], "range": [3.8, 3.2, 2.8], "range_without_RPBE": [1.5, 1.3, 1.1]}}}, "in_rev-vdW-DF2": {"apart": {"CHOH*": "C to 3 Ti; H to 1 Ti; O to 1 Ti", "CH*": "C to 1 Si and 3 Ti", "OH*": "O to 3 Ti"}, "along_the_path": {"before": {"eV_against_the_top_on_the_structures_mesh": -0.13, "parting_C1–O3_Å": 1.5, "bonded": "C to 3 Ti; H to 1 Ti; O to 1 Ti"}, "top": {"eV_against_the_top_on_the_structures_mesh": 0.0, "parting_C1–O3_Å": 1.79, "bonded": "C to 3 Ti; O to 1 Ti"}, "after": {"eV_against_the_top_on_the_structures_mesh": -1.3, "parting_C1–O3_Å": 3.14, "bonded": "C to 1 Si and 3 Ti; O to 1 Ti"}}, "at_the_top": {"bonds_to_the_slab_Å": {"C1–Ti(s)": [2.04, 2.15, 2.31], "O3–Ti(s)": [1.98]}, "own_bonds_Å": {"C1–H2": 1.12, "O3–H4": 0.97}, "bader_charge_e": -1.21, "bader_charges_e": {"C1": -0.78, "H2": 0.01, "O3": -1.0, "H4": 0.56}, "work_function_eV": {"clean": 4.54, "with_it": 4.49}, "d_band_centre_of_the_bonded_atoms_when_clean_eV": 0.95, "moment_of_the_cell_μB": {"clean": 2.07, "with_it": 3.03}, "largest_move_of_a_slab_atom_Å": 0.23, "wavenumbers_cm-1": "402i 173 251 367 454 496 544 570 813 1016 2780 3640", "structure_Å": "C1 0.00 0.00 1.11; H2 -0.74 0.43 1.84; O3 0.00 -1.59 1.93; H4 0.90 -1.63 2.31; Ti(s) -0.09 -2.03 0.01; Ti(s) -1.60 0.60 -0.20; Ti(s) 1.50 0.65 -0.10"}}, "doubts": ["Some of these results are doubtful; see the notes after them."], "notes_on_the_results": {"doubts": ["CHOH* has no spin in r²SCAN+rVV10, which would make the slab a stronger magnet. Its energy includes rev-vdW-DF2's change with spin less the clean slab's, of -0.03 eV.", "CHOH* had the program's warning on its electronic state: unconfirmed state.", "CH* has no spin in r²SCAN+rVV10, which would make the slab a stronger magnet. Its energy includes rev-vdW-DF2's change with spin less the clean slab's, of -0.02 eV.", "CH* had the program's warning on its electronic state: unconfirmed state.", "OH* has no spin in r²SCAN+rVV10, which would make the slab a stronger magnet. Its energy includes rev-vdW-DF2's change with spin less the clean slab's, of -0.04 eV.", "OH* had the program's warning on its electronic state: unconfirmed state.", "The top has no spin in r²SCAN+rVV10, which would make the slab a stronger magnet. Its energy includes rev-vdW-DF2's change with spin less the clean slab's, of -0.02 eV.", "The top had the program's warning on its electronic state: unconfirmed state."]}, "run_times": ["a search for a fragment's poses with the learned potential PET-MAD (94 atoms): 231 s on 16 vCPUs (Intel Xeon).", "a search for a step's saddles with the learned potential PET-MAD (94 atoms): 882 s on 16 vCPUs (Intel Xeon).", "rev-vdW-DF2 search for a saddle and its ends in our DFT code, with the learned potential PET-MAD choosing the steps (94 atoms): 2,062 s on 16 vCPUs (Intel Xeon).", "rev-vdW-DF2 relaxation of a slab in our DFT code (90 atoms): 360 s on 16 vCPUs (AMD EPYC).", "rev-vdW-DF2 single point on a slab in our DFT code, with a search for lower electronic states, 5 runs (90 to 94 atoms): 116 to 2,168 s each on 16 vCPUs (AMD EPYC, Intel Xeon).", "r²SCAN+rVV10 single point on a slab in our DFT code, with a search for lower electronic states, 2 runs (90 to 94 atoms): 185 to 187 s each on 16 vCPUs (AMD EPYC).", "optB88-vdW single point on a slab in our DFT code, with a search for lower electronic states, 2 runs (90 to 94 atoms): 1,163 to 1,603 s each on 16 vCPUs (AMD EPYC, Intel Xeon).", "RPBE single point on a slab in our DFT code, with a search for lower electronic states, 2 runs (90 to 94 atoms): 799 to 1,366 s each on 16 vCPUs (AMD EPYC).", "searches for saddles and their ends with a learned potential, and not DFT (94 atoms): 20 s on one shared H100.", "rev-vdW-DF2 force constants of an adsorbate by finite differences in our DFT code (94 atoms): 1,144 s on 16 vCPUs (AMD EPYC)."]}